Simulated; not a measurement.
{"formula": "La2SeSF2", "space_group": "P4mm", "property": "band gap under pressure", "method": {"name": "r²SCAN, from cells of slightly less and more volume with the shape and atoms relaxed, at 0 K", "program": "dft", "known_error": "In our tests of r²SCAN on nine mostly stiff crystals without moments, the gap's dE/d ln V was on average 1.0 eV from the measured one and its dE/dP 7 meV per GPa, though a soft crystal's error per GPa can be many times that."}, "notes": ["The remaining notes are on the crystal's structure and ground state.", "The gap in r²SCAN is typically 20 to 30% too narrow, by our tests."], "values": {"gap_slope_with_pressure_meV_per_GPa": -20.1, "gap_slope_with_log_volume_eV": 1.86, "least_direct_gap_slope_with_log_volume_eV": 1.92, "hydrostatic_bulk_modulus_GPa": 92.6}, "structure": {"cell": {"a": 4.106, "c": 7.08}, "sites": [["La", "1a", 0, 0, 0], ["La", "1b", 0.5, 0.5, 0.4475], ["Se", "1a", 0, 0, 0.5746], ["S", "1b", 0.5, 0.5, 0.8783], ["F", "2c", 0.5, 0, 0.2232]], "relaxed_in": "r²SCAN", "starting_structure": "a calculated one from the Open Quantum Materials Database"}, "ground_state": {"method": "r²SCAN", "program": "dft", "energy_above_hull_meV_per_atom": 14, "band_gap_eV": 1.78, "magnetic_order": "none"}, "notes_on_the_results": {"notes": ["With 2% less and more volume (steps of 0.02 in ln V), and the shape and atoms relaxed, the pressure changes by +1.93 and −1.77 GPa, which is a bulk modulus of 92.6 GPa. Each 1% of volume changes a by 0.29% and c by 0.42%.", "The r²SCAN gap changes by −39 meV when squeezed and by +35 meV when stretched, so dE/d ln V is 1.86 eV and dE/dP is −20.1 meV per GPa.", "The least direct gap changes by −41 meV when squeezed and by +36 meV when stretched, so its dE/d ln V is 1.92 eV and its dE/dP is −20.7 meV per GPa."]}, "run_times": {"this_property": ["r²SCAN relaxation in a fixed cell, 5 runs (6 atoms, 384 k-points): from 11 s (1 step) to 28 s (4 steps) on 4 vCPUs (AMD EPYC), summing to 93 s.", "r²SCAN single point with band energies, 3 runs (6 atoms, 72 k-points, bands at 43 k-points): 8 to 9 s each on 4 vCPUs (AMD EPYC), summing to 25 s.", "Together these used 7.9 vCPU-minutes."]}}